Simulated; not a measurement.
{"formula": "CdGeP2", "space_group": "I-42d", "property": "surface energy and band edges", "of": {"face": "(1 0 1)", "terminations": ["P, with Cd at 0.64 Å beneath it as cut", "Cd, with P at 0.81 Å beneath it as cut"]}, "method": {"name": "r²SCAN on a slab", "program": "dft"}, "notes": ["The cut breaks 8.5 Cd–P (2.56 Å) and 2.8 Ge–P (2.34 Å) bonds per nm², for the two new faces together.", "The slab's two sides differ, so its energy and stress are their means, and any pair of numbers is in the order of the terminations.", "The slab is bare and stoichiometric. A learned potential (PET-OMat) chose its cut.", "The remaining notes are on the crystal's structure and ground state.", "The gap in r²SCAN is typically 20 to 30% too narrow, by our tests."], "caution": "Some of these results are doubtful; see the notes after them.", "structure": {"cell": {"a": 5.76, "c": 10.828}, "sites": [["Cd", "4a", 0, 0, 0], ["Ge", "4b", 0, 0, 0.5], ["P", "8d", 0.2834, 0.25, 0.125]], "relaxed_in": "r²SCAN", "starting_structure": "a measured one from the Crystallography Open Database", "slab": {"atoms": 32, "thickness_A": 20.3, "surface_cell": {"a": 5.76, "b": 6.77, "gamma": 115.2}}}, "values": {"mean_surface_energy_J_per_m2": null, "ionisation_energy_eV": null, "electron_affinity_eV": null}, "ground_state": {"method": "r²SCAN", "program": "dft", "energy_above_hull_meV_per_atom": 0, "magnetic_order": "none"}, "notes_on_the_results": {"notes": ["As cut, the slab has an electric field inside, from a polar cut or from charge that passes between its sides, and it wasn't relaxed. Another termination of this face needn't have one. Such a field tilts a slab's levels, and makes its energy depend on its thickness. So its figures are unreliable, and none is given as a value."], "on_the_method": {"known_error": "None applies, since it gives no value."}}, "run_times": {"this_property": ["The learned potential PET-OMat, first guess at the structure, which DFT may not use (8 atoms): 7 s on 4 vCPUs (AMD EPYC).", "The learned potential PET-OMat, screening and relaxations of candidate slabs, 3 runs (at most 128 atoms): from 40 s (1 face) to 3.2 min (13 faces) on 16 vCPUs (Intel Xeon), summing to 4.8 min.", "r²SCAN relaxation in a fixed cell, 8 runs (cell with vacuum): from 29 s (24 atoms, 9 k-points, 4 steps) to 37 min (64 atoms, 12 k-points, 6 steps) on 16 vCPUs, summing to 57 min.", "r²SCAN single point, 9 runs: from 12 s (8 atoms, 54 k-points) to 3.3 min (8 atoms, 1,040 k-points) on 4 vCPUs (Intel Xeon), summing to 12 min.", "r²SCAN single point, 19 runs: from 10 s (16 atoms, 105 k-points) to 18 min (64 atoms, 48 k-points, cell with vacuum) on 16 vCPUs, summing to 42 min.", "r²SCAN single point with band energies, 4 runs (cell with vacuum): from 2.3 min (40 atoms, 9 k-points, bands at 20 k-points) to 13 min (64 atoms, 15 k-points, bands at 18 k-points) on 16 vCPUs, summing to 29 min.", "r²SCAN single point with band energies (8 atoms, 75 k-points, bands at 1 k-point): 12 s on 4 vCPUs (Intel Xeon).", "HSE06 single point with band energies (8 atoms, 75 k-points, bands at 3 k-points): 26 s on 16 vCPUs (AMD EPYC).", "HSE06 single point, 4 runs (cell with vacuum): from 6.1 min (24 atoms, 4 k-points) to 3.7 h (48 atoms, 6 k-points) on 16 vCPUs (Intel Xeon), summing to 5.8 h.", "Together these used 130 vCPU-hours.", "These runs were for 6 cuts of its faces together."]}}